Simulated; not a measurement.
{"formula": "Cs2AuTaS4", "space_group": "Fddd", "property": "Bader charges", "method": {"name": "r²SCAN+rVV10, with Bader's analysis of the density", "program": "our DFT code", "known_error": "In our tests on over 100 crystals, our DFT code's and VASP's mean charges of an element differed by 0.01 e in the median, and by about 0.3 e at most, in perchlorates, where our DFT code's match a calculation with all the electrons."}, "notes": ["A Bader charge is not an oxidation state: in a salt it's usually smaller, and in an alloy it also counts how the atoms share the space.", "Our own script averages the atoms' charges, and gives any maximum of the density on a bond between two like atoms of a non-metal or metalloid to those atoms.", "The values leave out spin–orbit coupling.", "The remaining notes are on the crystal's structure and ground state.", "The gap in r²SCAN+rVV10 is typically 20 to 30% too narrow, by our tests."], "structure": {"origin_choice": 2, "cell": {"a": 5.834, "b": 14.07, "c": 24.403}, "sites": [["Cs", "16g", 0.125, 0.125, 0.4448], ["Au", "8a", 0.125, 0.125, 0.125], ["Ta", "8b", 0.125, 0.125, 0.625], ["S", "32h", 0.0942, 0.2785, 0.9299]], "relaxed_in": "r²SCAN+rVV10", "starting_structure": "a calculated one, made by putting other elements into a structure from the Materials Project or the Crystallography Open Database and relaxing it with the learned potential PET-OMat"}, "values": {"mean_charges_e": {"Cs": 0.83, "Au": 0.04, "Ta": 2.0, "S": -0.92}, "mean_basin_volumes_Å3": {"Cs": 38.2, "Au": 25.4, "Ta": 13.9, "S": 33.5}}, "ground_state": {"method": "r²SCAN+rVV10", "program": "our DFT code", "energy_above_hull_meV_per_atom": 19, "magnetic_order": "none"}, "run_times": {"this_property": ["Our DFT code, r²SCAN+rVV10 single point with Bader charges (16 atoms, 80 k-points): 17 s on 16 vCPUs (Intel Xeon)."]}}